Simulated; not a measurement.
{"conductor": "WSi2 (C11b)", "boundary": "(332)[1-10] symmetric tilt boundary", "disorientation_deg": 22, "series": ["The resistance of grain boundaries in WSi2 (C11b): symmetric tilt about [1-10]", "The resistance of grain boundaries in WSi2 (C11b): twins by 180° about the boundary's normal", "The resistance of the (332)[1-10] symmetric tilt boundary in C11b conductors"], "method": "Landauer transmission at zero bias between two semi-infinite perfect crystals, from plane-wave PAW DFT in our DFT code, in r²SCAN, PBEsol, LAK (the meta-GGA of Lebeda, Aschebrock and Kümmel) and PBEsol+SOC (with spin–orbit coupling), all on one structure. The junction's potential comes from a slab of 274 atoms, with about 25 Å or more of each crystal, k-points that span 38 Å or more, a Gaussian smearing of 0.1 eV and no search for lower electronic states. In r²SCAN and PBEsol the program then solved that slab again with Fermi–Dirac occupations at 300 K, on k-points that it chose for an error of 1% in the resistance (392 inequivalent ones in r²SCAN, where the table of runs counts the first run's). Each crystal's potential comes from a bulk run of its own. The plane waves fade out smoothly around 330 eV in r²SCAN, 330 eV in PBEsol, 570 eV in LAK and 330 eV in PBEsol+SOC. The conductance per area, G, is averaged over the electrons' energies at 300 K, with the atoms at rest, and is summed over 885 inequivalent k-points in r²SCAN, which the program refined. With G₁ and G₂ the perfect crystals' ballistic conductances, the specific resistance is 1/G − (1/G₁ + 1/G₂)/2, a formula that takes the arriving electrons' directions to be randomised. 1 fΩ m² is 10⁻¹⁵ Ω m². In LAK and PBEsol+SOC we left out the program's second self-consistent run, at 300 K and on refined k-points.", "structure_found_by": "The clean boundary is flat, ordered and at 0 K. 1,113 trials on interatomic potentials, ranked by the learned potential PET-MAD, proposed its forms, at the crystal's own composition. r²SCAN relaxed the best in a periodic bicrystal, whose boundaries are about 12 Å apart, and this is the lowest that ended soundly, or the simplest that ties with it. It was then set between two perfect crystals at r²SCAN's lattice, which were held at the offset of that bicrystal's grains, and r²SCAN relaxed the 18 Å between them again, in a slab with about 7 Å or more of each.", "tests": "On 15 ordered grain boundaries in 11 conductors, 25 Å of each crystal in the slab changed the resistance by at most 0.5%. Relaxing a region about 10 Å thicker around each of those boundaries changed its resistance by at most 2%. As a second code, SIESTA with TBtrans repeated 200 of our smaller ordered boundaries in PBEsol, on the same structures and by the same formula. Of those, 95 had a guest, and 183 were drawn at random. It gave no result on 2 more. Our DFT code's whole resistance differed from SIESTA's by a median 1.3%, and by at most 20%.", "lab_check": "We found no usable measurement of the resistance of a boundary or fault in such a compound. On elemental metals' clean boundaries this method missed its lab check, as in earlier studies, since real polycrystals resisted up to several times as much.", "doubts": ["Some of these results are doubtful; see the notes after them."], "results": {"r²SCAN": {"specific_resistance_fOhm_m2": 32.9, "conductance_per_fOhm_m2": 0.02485, "perfect_crystal's_ballistic_conductance_per_fOhm_m2": 0.136, "percent_of_channels_reflected": 81.8, "program's_estimate_of_the_k_sum's_error_in_the_conductance_percent": 0.8}, "PBEsol": {"specific_resistance_fOhm_m2": 28.6, "conductance_per_fOhm_m2": 0.02813, "perfect_crystal's_ballistic_conductance_per_fOhm_m2": 0.144, "percent_of_channels_reflected": 80.4, "program's_estimate_of_the_k_sum's_error_in_the_conductance_percent": 0.8}, "LAK": {"specific_resistance_fOhm_m2": 33.0, "conductance_per_fOhm_m2": 0.02466, "perfect_crystal's_ballistic_conductance_per_fOhm_m2": 0.133, "percent_of_channels_reflected": 81.4, "program's_estimate_of_the_k_sum's_error_in_the_conductance_percent": 1.0}, "PBEsol+SOC": {"specific_resistance_fOhm_m2": 26.9, "conductance_per_fOhm_m2": 0.02926, "perfect_crystal's_ballistic_conductance_per_fOhm_m2": 0.138, "percent_of_channels_reflected": 78.8, "program's_estimate_of_the_k_sum's_error_in_the_conductance_percent": 0.9}}, "range_across_methods_as_percent_of_their_mean": 20.0, "resistivity_that_one_such_boundary_across_a_line_every_10_nm_would_add_uOhm_cm": {"r²SCAN": 329, "PBEsol": 286, "LAK": 330, "PBEsol+SOC": 269}, "copper_calculated_likewise": {"boundary": "Σ5 (210)[001] symmetric tilt boundary", "specific_resistance_fOhm_m2": {"r²SCAN": 0.142, "PBEsol": 0.14, "LAK": 0.146}, "this_boundary's_over_that": {"r²SCAN": 230, "PBEsol": 200, "LAK": 230}}, "the_boundary": {"about": "In r²SCAN, for the clean boundary in the periodic bicrystal. A bond joins unlike atoms within 3.27 Å. An atom is disturbed if its neighbours lie, as a root mean square, over a tenth of the shortest bond from their places in either grain.", "lattice_constants_A": [3.212, 3.212, 7.804], "energy_J_m2": 1.942, "excess_volume_A3_per_A2": 0.28, "repeat's_area_A2": 54.2, "the_boundary's_plane_is": "no mirror or glide plane", "disturbed_atoms_per_nm2": 36.9, "net_bonds_missing_per_nm2": 9.2, "shortest_distances_A": {"bicrystal": {"Si–Si": 2.39, "Si–W": 2.39, "W–W": 3.11}, "bulk": {"Si–Si": 2.58, "Si–W": 2.61, "W–W": 3.21}}}, "its_electrons": {"method": "r²SCAN", "percent_reflected_at_0.15_eV_below_the_Fermi_level_at_it_and_0.15_eV_above": [82, 82, 80], "least_and_most_Bader_charge_e": {"between_the_crystals": {"Si": [-0.11, 0.03], "W": [0.0, 0.17]}, "in_the_lower_crystal": {"Si": -0.04, "W": 0.08}}}, "structure": {"repeat_in_the_plane_A": [[4.5419, 0.0, 0.0], [0.0, 11.9238, 0.0]], "lower_crystal": {"fills_the_heights_below_A": 3.126, "vectors_A": [[-4.5419, 0.0, 0.0], [0.0, -11.9238, 0.0], [2.2709, -3.8304, 0.7431]], "atoms_A": [["W", 1.69, 14.625, 4.984], ["Si", 1.69, 12.06, 5.481], ["Si", 1.69, 9.529, 5.972]]}, "atoms_between_A": [["Si", 3.961, 11.628, 3.253], ["W", 1.69, 10.36, 3.492], ["Si", 3.961, 9.092, 3.743], ["Si", 1.691, 7.798, 4.0], ["W", 3.962, 6.531, 4.232], ["Si", 1.691, 5.264, 4.486], ["Si", 3.961, 3.967, 4.741], ["W", 1.69, 2.701, 4.971], ["Si", 3.961, 1.431, 5.226], ["Si", 1.688, 0.136, 5.487], ["W", 3.959, 10.787, 5.714], ["Si", 1.688, 9.521, 5.973], ["Si", 3.964, 8.224, 6.238], ["W", 1.694, 6.958, 6.464], ["Si", 3.964, 5.692, 6.721], ["Si", 1.69, 4.394, 6.94], ["W", 3.96, 3.13, 7.194], ["Si", 1.687, 1.861, 7.477], ["Si", 3.947, 0.578, 7.701], ["W", 1.676, 11.214, 7.924], ["Si", 3.953, 9.959, 8.207], ["Si", 1.708, 8.655, 8.493], ["W", 3.983, 7.385, 8.698], ["Si", 1.708, 6.111, 8.97], ["Si", 3.964, 4.834, 9.201], ["W", 1.695, 3.567, 9.391], ["Si", 3.966, 2.259, 9.776], ["Si", 1.69, 0.956, 9.918], ["W", 3.97, 11.602, 10.091], ["Si", 1.657, 10.425, 10.465], ["Si", 3.951, 9.075, 10.636], ["W", 1.706, 7.772, 10.933], ["Si", 4.001, 6.525, 11.288], ["Si", 1.727, 5.309, 11.582], ["W", 3.982, 4.044, 11.614], ["Si", 1.727, 2.726, 11.664], ["Si", 0.486, 11.578, 12.484], ["Si", 0.592, 8.969, 12.704], ["W", 2.845, 10.153, 12.728], ["Si", 2.861, 0.674, 13.265], ["W", 0.593, 1.941, 13.614], ["Si", 2.867, 3.215, 13.747], ["Si", 0.636, 4.564, 13.832], ["W", 2.856, 5.83, 14.072], ["Si", 0.596, 7.06, 14.364], ["Si", 2.841, 8.39, 14.575], ["W", 0.58, 9.631, 15.004], ["Si", 2.846, 10.915, 15.17], ["Si", 0.571, 0.25, 15.446], ["W", 2.845, 1.559, 15.725], ["Si", 0.585, 2.834, 15.936], ["Si", 2.86, 4.145, 16.127], ["W", 0.589, 5.389, 16.395], ["Si", 2.866, 6.661, 16.603], ["Si", 0.582, 7.944, 16.865], ["W", 2.852, 9.208, 17.162], ["Si", 0.581, 10.478, 17.443], ["Si", 2.852, 11.776, 17.657], ["W", 0.58, 1.124, 17.924], ["Si", 2.852, 2.398, 18.149], ["Si", 0.583, 3.7, 18.391], ["W", 2.855, 4.963, 18.631], ["Si", 0.583, 6.229, 18.859], ["Si", 2.853, 7.518, 19.125], ["W", 0.581, 8.783, 19.387], ["Si", 2.852, 10.05, 19.624], ["Si", 0.581, 11.351, 19.889], ["W", 2.851, 0.698, 20.137], ["Si", 0.581, 1.968, 20.373], ["Si", 2.852, 3.266, 20.621], ["W", 0.581, 4.531, 20.871], ["Si", 2.852, 5.797, 21.104]], "upper_crystal": {"fills_the_heights_above_A": 21.238, "vectors_A": [[4.5419, 0.0, 0.0], [0.0, 11.9238, 0.0], [-2.2709, 3.8304, 0.7431]], "atoms_A": [["W", 2.852, -2.701, 17.151], ["Si", 2.852, -0.136, 17.648], ["Si", 2.852, 2.395, 18.139]]}}, "notes_on_the_results": {"doubts": ["In r²SCAN, PBEsol, LAK and PBEsol+SOC: a crystal has few channels. "]}, "run_times": ["r²SCAN relaxation between two leads, in our DFT code (128 atoms): 15 s on one H200.", "r²SCAN transmission in our DFT code (274 atoms): 3,448 s on one H200.", "PBEsol transmission in our DFT code (274 atoms): 4,648 s on one H200.", "transmission in our DFT code, with no result as it passed its time limit, 2 runs: 7,204 s each on one H200.", "LAK transmission in our DFT code, in which at least one calculation stopped for want of memory (274 atoms): 800 s on 32 vCPUs (AMD EPYC).", "LAK transmission in our DFT code (274 atoms): 539 s on one H200.", "PBEsol+SOC transmission in our DFT code, in which at least one calculation stopped for want of memory: 234 s on 32 vCPUs (AMD EPYC).", "PBEsol+SOC transmission in our DFT code (274 atoms): 2,118 s on one H200."]}